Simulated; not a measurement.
{"formula": "SrCu5", "space_group": "P6/mmm", "property": "vacancy", "of": {"defect": "Cu vacancy", "site": ["Cu", "2c", "1/3", "2/3", 0], "charge": 0}, "method": {"name": "r²SCAN supercell, relaxed in a fixed cell", "program": "dft", "known_error": "In 25 pure metals the vacancy's energy was 0.3 eV from the measured one on average and up to 1.1 eV off; no alloy or metallic compound was checked, and of magnetic compounds only two oxides, whose O vacancies were 0.3 and 0.9 eV too high."}, "notes": ["It is in a supercell of 48 atoms that repeats every 9.5 Å.", "In the compound the chemical potential of Cu is at most its element's, and wherever it is lower, the vacancy costs less by as much.", "An element's sites are numbered in the order in which the structure lists them."], "structure": {"cell": {"a": 5.222, "c": 3.979}, "sites": [["Sr", "1a", 0, 0, 0], ["Cu", "2c", "1/3", "2/3", 0], ["Cu", "3g", 0.5, 0, 0.5]], "relaxed_in": "r²SCAN", "starting_structure": "a measured one from the Crystallography Open Database"}, "values": {"formation_energy_with_its_atom_put_in_its_element_eV": 0.69, "the_same_with_no_atom_moved_eV": 0.81, "element_as": "fcc Cu (space group Fm-3m)", "change_of_net_moment_muB": 0.0}, "ground_state": {"method": "r²SCAN", "program": "dft", "energy_above_hull_meV_per_atom": 0, "magnetic_order": "none"}, "notes_on_the_results": {"notes": ["Of the sites that DFT relaxed, the cheapest is Cu1.", "Relaxing moves the nearest atoms: 6 Cu by 0.02 Å outwards.", "A learned potential (PET-OMat) gave DFT its first guesses, and found no other low minimum by pushing the atoms around this vacancy. Also relaxed: Cu2, 0.28 eV higher (its largest move is Cu's 0.15 Å). That comparison is only on the relaxation's coarser k-points."]}, "run_times": {"this_property": ["The learned potential PET-OMat, relaxations of a supercell with a vacancy (47 atoms, 2 defect positions): 25 s on 16 vCPUs (AMD EPYC).", "r²SCAN relaxation in a fixed cell, 3 runs (3×3×3 k-mesh, 4 steps): from 33 s (47 atoms) to 46 s (48 atoms) on 16 vCPUs (AMD EPYC), summing to 1.9 min.", "r²SCAN single point, 7 runs (47 atoms): from 26 s (3×3×3 k-mesh) to 2.3 min (6×6×6 k-mesh) on 16 vCPUs, summing to 7.1 min.", "r²SCAN single point, 2 runs (6 atoms): 8 s (216 k-points) and 26 s (1,728 k-points) on 4 vCPUs (AMD EPYC).", "Together these used 2.6 vCPU-hours.", "Its runs, timed or not, include those on the perfect crystal, but not any shared ones behind its element's energy."]}}